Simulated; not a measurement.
{"formula": "V5Fe5Si6", "space_group": "Amm2", "property": "a calculation that gave no result", "of": {"calculation": "magnetocrystalline anisotropy", "settings": {"functional": "r2SCAN", "self-consistent": false}}, "method": {"name": "magnetocrystalline anisotropy, for the crystal as relaxed in r²SCAN", "program": "dft"}, "notes": ["The remaining notes are on the crystal's structure and ground state.", "r²SCAN puts the magnetic metals Cr, Fe and Co too low in energy beside many of their compounds, so one that has been made can seem unstable, most of all where that element is among its competing phases.", "r²SCAN can give a metal moments that are too large, or that the real one lacks, and can choose the wrong order."], "caution": "The crystal's structure or ground state is in some doubt; see the notes after the results.", "structure": {"cell": {"a": 4.678, "b": 11.834, "c": 6.993}, "sites": [["V", "2a", 0, 0, 0], ["V", "4d", 0, 0.1157, 0.3583], ["V", "4e", 0.5, 0.1068, 0.1325], ["Fe", "2b", 0.5, 0, 0.4909], ["Fe", "8f", 0.2496, 0.1688, 0.75], ["Si", "2a", 0, 0, 0.6456], ["Si", "2b", 0.5, 0, 0.8325], ["Si", "4d", 0, 0.2036, 0.0438], ["Si", "4e", 0.5, 0.1992, 0.4525]], "relaxed_in": "r²SCAN", "starting_structure": "a calculated one from the Materials Project"}, "ground_state": {"method": "r²SCAN", "program": "dft", "energy_above_hull_meV_per_atom": 25, "magnetic_order": "ferrimagnetic", "kind_of_order_is_decided_in_this_method": false}, "notes_on_the_results": {"notes": ["The anisotropy is not settled, since the spins' response to spin–orbit coupling comes out unstable. An unstable response may be the method's fault, or the calculated collinear order may be no minimum.", "The remaining notes are on the crystal's structure and ground state.", "The magnetic order is undecided, since the lowest states are too close to rank with confidence.", "In its magnetic order, a distortion shifts atoms by up to 0.02 Å, which is averaged out in the structure that is given."]}, "run_times": {"this_calculation": ["r²SCAN single point with force-theorem magnetic anisotropy, stopped by an error, 3 runs (16 atoms, 252 k-points, spin-polarised): 5.9 to 8.6 min each on 16 vCPUs (Intel Xeon), summing to 21 min."]}}